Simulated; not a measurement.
{"series": "Ions by the loss of PMe3 from M(PMe3), in the gas", "what_changes": "the central atom, M", "about": "These values are gathered from the members' own records, and the series may have further members that aren't given here. A pair of members is compared in the methods that have both. The methods disagree on it if two put it in opposite orders, each by more than any stated margin, and it's otherwise too close to tell if one is within that margin. Signs are counted likewise. A percentage is null where the mean size is within the margin. Agreement between methods doesn't show that they're right.", "quantities": [{"quantity": "the threshold at 0 K of dissociative ionisation, in eV", "methods_and_checks": ["A threshold is the least energy that an electron has to bring for the parts at rest, with no barrier or resonance calculated, and a negative one means that the step gives out energy. Single points in PySCF, in a triple-zeta basis with diffuse functions (quadruple zeta for CCSD(T)), on ωB97X-D3(BJ) structures, with a shared spin–orbit shift and, unless the value is vertical, zero-point energy. A member may never have been made. Each ion has the lowest form that any start reached. Other isomers weren't searched for, and may lie lower. The check that follows covers only the members that are marked as within it. On 16 measured thresholds of dissociative ionisation (of halomethanes, three hydrides and three carbonyls), ωB97M-V is off by a mean of 0.25 eV (2.1%), which passes the limit of 3% that was set beforehand, as do its trends."], "members": [{"member": "e⁻ + Mo(PMe3) → Mo⁺ + PMe3 + 2 e⁻", "note": "The quintet of Mo(PMe3) lies too close to its septet to be sure of its spin.", "ωB97M-V": 7.3, "PBE0-D3(BJ)": 7.7, "r²SCAN-D4": 7.93, "B2GP-PLYP-D3(BJ)": 7.51, "CCSD(T)": 7.51}, {"member": "e⁻ + Ru(PMe3) → Ru⁺ + PMe3 + 2 e⁻", "note": "CCSD(T) is unsure, since its triples move it by 0.61 eV for this value. In the reference determinant of B2GP-PLYP-D3(BJ), Ru(PMe3) is a mixture of spins (⟨S²⟩ is 2.30, against 2.00 for a pure triplet), which makes B2GP-PLYP-D3(BJ) less sure. Its own record has more doubts.", "ωB97M-V": 8.49, "PBE0-D3(BJ)": 8.78, "r²SCAN-D4": 9.06, "B2GP-PLYP-D3(BJ)": 8.77, "CCSD(T)": 8.83}, {"member": "e⁻ + Rh(PMe3) → Rh⁺ + PMe3 + 2 e⁻", "note": "ωB97M-V is 0.37 eV from CCSD(T) for this value, so the main value is unsure. CCSD(T) is unsure, since its triples move it by 0.61 eV for this value. Its own record has more doubts.", "ωB97M-V": 9.33, "PBE0-D3(BJ)": 9.68, "r²SCAN-D4": 9.99, "B2GP-PLYP-D3(BJ)": 9.83, "CCSD(T)": 9.7}, {"member": "e⁻ + Ir(PMe3) → Ir⁺ + PMe3 + 2 e⁻", "note": "The methods disagree on the spin of Ir⁺: the triplet is lower in ωB97M-V, by up to 0.13 eV. The relaxed Ir⁺ is taken as the quintet in every method. CCSD(T) is unsure, since its triples move it by 0.63 eV for this value.", "ωB97M-V": 11.4, "PBE0-D3(BJ)": 11.59, "r²SCAN-D4": 11.79, "B2GP-PLYP-D3(BJ)": 11.83, "CCSD(T)": 11.51}, {"member": "e⁻ + Ni(PMe3) → Ni⁺ + PMe3 + 2 e⁻", "note": "ωB97M-V is 0.78 eV from CCSD(T) for this value, so the main value is unsure. CCSD(T) is unsure, since its triples move it by 1.21 eV for this value. Its own record has more doubts.", "ωB97M-V": 8.59, "PBE0-D3(BJ)": 8.89, "r²SCAN-D4": 9.86, "B2GP-PLYP-D3(BJ)": 10.0, "CCSD(T)": 9.37}, {"member": "e⁻ + Pd(PMe3) → Pd⁺ + PMe3 + 2 e⁻", "note": "ωB97M-V is 0.38 eV from CCSD(T) for this value, so the main value is unsure.", "ωB97M-V": 10.01, "PBE0-D3(BJ)": 10.39, "r²SCAN-D4": 10.8, "B2GP-PLYP-D3(BJ)": 10.55, "CCSD(T)": 10.39}, {"member": "e⁻ + Pt(PMe3) → Pt⁺ + PMe3 + 2 e⁻", "note": "ωB97M-V is 0.66 eV from CCSD(T) for this value, so the main value is unsure. The spin–orbit shift, which is only rough for a transition metal's ions, is 0.45 eV for this value.", "ωB97M-V": 11.54, "PBE0-D3(BJ)": 12.19, "r²SCAN-D4": 12.7, "B2GP-PLYP-D3(BJ)": 12.41, "CCSD(T)": 12.2}, {"member": "e⁻ + Cu(PMe3) → Cu⁺ + PMe3 + 2 e⁻", "ωB97M-V": 8.48, "PBE0-D3(BJ)": 8.86, "r²SCAN-D4": 9.45, "B2GP-PLYP-D3(BJ)": 8.73, "CCSD(T)": 8.69}, {"member": "e⁻ + Ag(PMe3) → Ag⁺ + PMe3 + 2 e⁻", "note": "ωB97M-V is 0.35 eV from CCSD(T) for this value, so the main value is unsure.", "ωB97M-V": 7.72, "PBE0-D3(BJ)": 8.17, "r²SCAN-D4": 8.46, "B2GP-PLYP-D3(BJ)": 8.11, "CCSD(T)": 8.08}, {"member": "e⁻ + Au(PMe3) → Au⁺ + PMe3 + 2 e⁻", "note": "ωB97M-V is 0.42 eV from CCSD(T) for this value, so the main value is unsure.", "ωB97M-V": 10.13, "PBE0-D3(BJ)": 10.73, "r²SCAN-D4": 11.33, "B2GP-PLYP-D3(BJ)": 10.71, "CCSD(T)": 10.55}], "agreement": {"margin": 0.05, "all methods": {"on_each_member's_sign": {"agree": 10, "disagree": 0}, "on_each_pair's_order": {"agree": 42, "disagree": 2, "too_close_to_tell": 1}}, "PBE0-D3(BJ) against ωB97M-V": {"on_each_member's_sign": {"agree": 10, "disagree": 0}, "on_each_pair's_order": {"agree": 43, "disagree": 0, "too_close_to_tell": 2}, "mean_difference": 0.399, "mean_absolute_difference_as_percent_of_the_mean_size": 4.3, "mean_absolute_difference_in_changes_between_members_as_percent_of_their_mean_size": 9.3}, "r²SCAN-D4 against ωB97M-V": {"on_each_member's_sign": {"agree": 10, "disagree": 0}, "on_each_pair's_order": {"agree": 44, "disagree": 0, "too_close_to_tell": 1}, "mean_difference": 0.838, "mean_absolute_difference_as_percent_of_the_mean_size": 9.0, "mean_absolute_difference_in_changes_between_members_as_percent_of_their_mean_size": 20.6}, "B2GP-PLYP-D3(BJ) against ωB97M-V": {"on_each_member's_sign": {"agree": 10, "disagree": 0}, "on_each_pair's_order": {"agree": 43, "disagree": 1, "too_close_to_tell": 1}, "mean_difference": 0.546, "mean_absolute_difference_as_percent_of_the_mean_size": 5.9, "mean_absolute_difference_in_changes_between_members_as_percent_of_their_mean_size": 22.2}, "CCSD(T) against ωB97M-V": {"on_each_member's_sign": {"agree": 10, "disagree": 0}, "on_each_pair's_order": {"agree": 44, "disagree": 0, "too_close_to_tell": 1}, "mean_difference": 0.384, "mean_absolute_difference_as_percent_of_the_mean_size": 4.1, "mean_absolute_difference_in_changes_between_members_as_percent_of_their_mean_size": 13.4}}}, {"quantity": "the threshold at 0 K of dissociative attachment, with the electron on what remains, in eV", "methods_and_checks": ["A threshold is the least energy that an electron has to bring for the parts at rest, with no barrier or resonance calculated, and a negative one means that the step gives out energy. Single points in PySCF, in a triple-zeta basis with diffuse functions (quadruple zeta for CCSD(T)), on ωB97X-D3(BJ) structures, with a shared spin–orbit shift and, unless the value is vertical, zero-point energy. A member may never have been made. Each ion has the lowest form that any start reached. Other isomers weren't searched for, and may lie lower. Thresholds of attachment aren't checked against measurements."], "members": [{"member": "e⁻ + Mo(PMe3) → Mo⁻ + PMe3", "note": "The quintet of Mo(PMe3) lies too close to its septet to be sure of its spin.", "ωB97M-V": -0.23, "PBE0-D3(BJ)": 0.16, "r²SCAN-D4": 0.13, "B2GP-PLYP-D3(BJ)": -0.03, "CCSD(T)": -0.27}, {"member": "e⁻ + Ru(PMe3) → Ru⁻ + PMe3", "note": "In the reference determinant of B2GP-PLYP-D3(BJ), Ru(PMe3) is a mixture of spins (⟨S²⟩ is 2.30, against 2.00 for a pure triplet), which makes B2GP-PLYP-D3(BJ) less sure. One determinant may give only part of the spin–orbit lowering of the free Ru⁻, so thresholds that produce it may be too high.", "ωB97M-V": 0.67, "PBE0-D3(BJ)": 0.7, "r²SCAN-D4": 0.71, "B2GP-PLYP-D3(BJ)": 0.75, "CCSD(T)": 0.59}, {"member": "e⁻ + Rh(PMe3) → Rh⁻ + PMe3", "note": "One determinant may give only part of the spin–orbit lowering of the free Rh⁻, so thresholds that produce it may be too high.", "ωB97M-V": 1.22, "PBE0-D3(BJ)": 1.24, "r²SCAN-D4": 1.27, "B2GP-PLYP-D3(BJ)": 1.46, "CCSD(T)": 1.13}, {"member": "e⁻ + Ir(PMe3) → Ir⁻ + PMe3", "ωB97M-V": 1.15, "PBE0-D3(BJ)": 1.32, "r²SCAN-D4": 1.36, "B2GP-PLYP-D3(BJ)": 1.52, "CCSD(T)": 1.18}, {"member": "e⁻ + Ni(PMe3) → Ni⁻ + PMe3", "note": "ωB97M-V is 0.58 eV from CCSD(T) for this value, so the main value is unsure. CCSD(T) is unsure, since its triples move it by 0.76 eV for this value. Its own record has more doubts.", "ωB97M-V": 0.02, "PBE0-D3(BJ)": 0.05, "r²SCAN-D4": 0.6, "B2GP-PLYP-D3(BJ)": 1.35, "CCSD(T)": 0.6}, {"member": "e⁻ + Pd(PMe3) → Pd⁻ + PMe3", "ωB97M-V": 1.53, "PBE0-D3(BJ)": 1.53, "r²SCAN-D4": 1.7, "B2GP-PLYP-D3(BJ)": 1.78, "CCSD(T)": 1.62}, {"member": "e⁻ + Pt(PMe3) → Pt⁻ + PMe3", "note": "The spin–orbit shift, which is only rough for a transition metal's ions, is 0.38 eV for this value.", "ωB97M-V": 1.14, "PBE0-D3(BJ)": 1.3, "r²SCAN-D4": 1.43, "B2GP-PLYP-D3(BJ)": 1.51, "CCSD(T)": 1.22}, {"member": "e⁻ + Cu(PMe3) → Cu⁻ + PMe3", "ωB97M-V": -0.31, "PBE0-D3(BJ)": -0.22, "r²SCAN-D4": -0.07, "B2GP-PLYP-D3(BJ)": -0.17, "CCSD(T)": -0.29}, {"member": "e⁻ + Ag(PMe3) → Ag⁻ + PMe3", "ωB97M-V": -0.63, "PBE0-D3(BJ)": -0.58, "r²SCAN-D4": -0.56, "B2GP-PLYP-D3(BJ)": -0.6, "CCSD(T)": -0.76}, {"member": "e⁻ + Au(PMe3) → Au⁻ + PMe3", "ωB97M-V": -0.65, "PBE0-D3(BJ)": -0.61, "r²SCAN-D4": -0.53, "B2GP-PLYP-D3(BJ)": -0.66, "CCSD(T)": -0.89}], "agreement": {"margin": 0.05, "all methods": {"on_each_member's_sign": {"agree": 8, "disagree": 1, "too_close_to_tell": 1}, "on_each_pair's_order": {"agree": 38, "disagree": 4, "too_close_to_tell": 3}}, "PBE0-D3(BJ) against ωB97M-V": {"on_each_member's_sign": {"agree": 8, "disagree": 1, "too_close_to_tell": 1}, "on_each_pair's_order": {"agree": 40, "disagree": 3, "too_close_to_tell": 2}, "mean_difference": 0.098, "mean_absolute_difference_as_percent_of_the_mean_size": 13.0, "mean_absolute_difference_in_changes_between_members_as_percent_of_their_mean_size": 12.1}, "r²SCAN-D4 against ωB97M-V": {"on_each_member's_sign": {"agree": 8, "disagree": 1, "too_close_to_tell": 1}, "on_each_pair's_order": {"agree": 41, "disagree": 2, "too_close_to_tell": 2}, "mean_difference": 0.213, "mean_absolute_difference_as_percent_of_the_mean_size": 28.2, "mean_absolute_difference_in_changes_between_members_as_percent_of_their_mean_size": 19.1}, "B2GP-PLYP-D3(BJ) against ωB97M-V": {"on_each_member's_sign": {"agree": 8, "disagree": 0, "too_close_to_tell": 2}, "on_each_pair's_order": {"agree": 40, "disagree": 2, "too_close_to_tell": 3}, "mean_difference": 0.3, "mean_absolute_difference_as_percent_of_the_mean_size": 40.0, "mean_absolute_difference_in_changes_between_members_as_percent_of_their_mean_size": 36.4}, "CCSD(T) against ωB97M-V": {"on_each_member's_sign": {"agree": 9, "disagree": 0, "too_close_to_tell": 1}, "on_each_pair's_order": {"agree": 39, "disagree": 1, "too_close_to_tell": 5}, "mean_difference": 0.022, "mean_absolute_difference_as_percent_of_the_mean_size": 18.3, "mean_absolute_difference_in_changes_between_members_as_percent_of_their_mean_size": 22.8}}}]}